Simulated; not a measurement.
{"formula": "Pd2Cu2Zn3", "space_group": "C2/m", "property": "electric field gradients and quadrupole couplings", "method": {"name": "r²SCAN", "program": "our DFT code", "known_error": "In our tests on 74 crystals, 83 quadrupole couplings of various elements lay typically 10% from the measured ones, and within 25% four times in five, though small ones can be far off."}, "notes": ["The gradients are for atoms at rest. Vzz is the tensor's principal value of largest size. A coupling is the size of eQVzz/h, for the isotope's tabulated quadrupole moment Q (Stone, IAEA, INDC(NDS)-0833, 2021). A site's number counts its element's sites in the structure's order.", "The gradient at Pd is what is left of large parts that cancel. In our repeats of gradients over 0.3 × 10²¹ V/m² that passed our other checks, our DFT code's and VASP's sizes differed by over a quarter at 3 of 36 sites of Pd and 12 of 55 of Pt."], "caution": "Some of these results are doubtful; see the notes after them.", "structure": {"cell": {"a": 7.722, "b": 3.953, "c": 6.294, "beta": 104.92}, "sites": [["Pd", "4i", 0.292, 0, 0.8525], ["Cu", "4i", 0.1377, 0, 0.4235], ["Zn", "2a", 0, 0, 0], ["Zn", "4i", 0.4215, 0, 0.2948]], "relaxed_in": "r²SCAN", "starting_structure": "a calculated one from the Alexandria database"}, "values": {"sites": {"Pd": {"Vzz_1e21_V_per_m2": 4.03, "asymmetry": 0.8, "isotope": "105Pd", "quadrupole_coupling_size_MHz": 64.3, "highest_NQR_line_MHz": 17.6}, "Cu": {"Vzz_1e21_V_per_m2": -1.87, "asymmetry": 0.78, "Vzz_axis": "at 52° to its shortest bond (to Zn)", "isotope": "63Cu", "quadrupole_coupling_size_MHz": 9.93, "highest_NQR_line_MHz": 5.44}, "Zn1": {"Vzz_1e21_V_per_m2": 2.6, "asymmetry": 0.39, "isotope": "67Zn", "quadrupole_coupling_size_MHz": 7.67, "highest_NQR_line_MHz": 2.24}, "Zn2": {"Vzz_1e21_V_per_m2": 1.45, "asymmetry": 0.68, "isotope": "67Zn", "quadrupole_coupling_size_MHz": 4.29, "highest_NQR_line_MHz": 1.2}}}, "ground_state": {"method": "r²SCAN", "program": "our DFT code", "energy_above_hull_meV_per_atom": 42, "magnetic_order": "none"}, "notes_on_the_results": {"notes": ["By Löwdin's projections, Cu's d orbitals hold 9.82 electrons, and dxy + dx²−y² − (dxz + dyz)/2 − dz² is 0.00, with z along the axis of Vzz. These counts move charge from anions to cations, so they compare only between sites with like neighbours, and to about 0.03 electron. A positive imbalance makes Vzz more positive, but uneven p orbitals, which aren't counted, often outweigh it.", "At Pd, Zn1 and Zn2, a coarser mesh of k-points may change the gradient by up to a quarter, or by 0.04 × 10²¹ V/m² where it is small.", "Where the asymmetry is near 1, Vzz's sign and axis say little."]}, "run_times": {"this_property": ["Our DFT code, r²SCAN single point with electric field gradients, 2 runs (7 atoms): 25 s (2,160 k-points) and 46 s (4,608 k-points) on 16 vCPUs (AMD EPYC).", "Our DFT code, r²SCAN single point (7 atoms, 1,008 k-points): 19 s on 16 vCPUs (AMD EPYC).", "Together these used 24 vCPU-minutes."]}}